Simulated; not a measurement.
{"formula": "Mg3Ni2Sn3", "space_group": "Cmcm", "property": "electric field gradients and quadrupole couplings", "method": {"name": "r²SCAN", "program": "our DFT code", "known_error": "In our tests on 74 crystals, 83 quadrupole couplings of various elements lay typically 10% from the measured ones, and within 25% four times in five, though small ones can be far off."}, "notes": ["The gradients are for atoms at rest. Vzz is the tensor's principal value of largest size. A coupling is the size of eQVzz/h, for the isotope's tabulated quadrupole moment Q (Stone, IAEA, INDC(NDS)-0833, 2021). A site's number counts its element's sites in the structure's order.", "Spin–orbit coupling is left out, which can move the gradients at and beside Sn. In our tests it moved some heavy elements' by next to nothing, and Bi's in Bi₂Se₃ by over half.", "The gradient at Ni is less sure than the known error says. In our repeats of gradients over 0.3 × 10²¹ V/m² that passed our other checks, our DFT code's and VASP's sizes differed by over a quarter at 17 of 48 sites of Ni and 12 of 44 of Ir, against 4% of all others.", "The remaining notes are on the crystal's structure and ground state.", "r²SCAN puts grey tin, the reference for Sn, about 0.1 eV per atom too far below white tin, the metal (against the real difference in Mehl et al., arXiv:2010.07168). So a metal's formation energy can be about 0.1 eV too high for each Sn atom, as our fit to measured intermetallics also finds, with a wide scatter. That changes its energy above the hull only where elemental Sn is a competing phase."], "caution": "Some of these results are doubtful; see the notes after them.", "values": {"sites": {"Mg1": {"Vzz_1e21_V_per_m2": 0.21, "asymmetry": 0.91, "Vzz_axis": "along c (towards a neighbouring Sn)", "isotope": "25Mg", "quadrupole_coupling_size_MHz": 1.01, "highest_NQR_line_MHz": 0.271}, "Mg2": {"Vzz_1e21_V_per_m2": 1.22, "asymmetry": 0.99, "isotope": "25Mg", "quadrupole_coupling_size_MHz": 5.85, "highest_NQR_line_MHz": 1.55}, "Ni": {"Vzz_1e21_V_per_m2": 1.21, "asymmetry": 0.02, "isotope": "61Ni", "quadrupole_coupling_size_MHz": 4.75, "highest_NQR_line_MHz": 2.38}, "Sn1": {"Vzz_1e21_V_per_m2": 5.99, "asymmetry": 0.43}, "Sn2": {"Vzz_1e21_V_per_m2": 13.2, "asymmetry": 0.5}}}, "structure": {"cell": {"a": 4.258, "b": 9.988, "c": 14.728}, "sites": [["Mg", "4c", 0, 0.1583, 0.25], ["Mg", "8f", 0, 0.4408, 0.1206], ["Ni", "8f", 0, 0.2807, 0.6119], ["Sn", "4c", 0, 0.8664, 0.25], ["Sn", "8f", 0, 0.1393, 0.0376]], "relaxed_in": "r²SCAN", "starting_structure": "a calculated one from the Alexandria database"}, "ground_state": {"method": "r²SCAN", "program": "our DFT code", "energy_above_hull_meV_per_atom": 81, "magnetic_order": "none"}, "notes_on_the_results": {"notes": ["At Mg1, a coarser mesh of k-points changes the gradient by 6%.", "At Ni, Sn1 and Sn2, a coarser mesh of k-points may change the gradient by up to a quarter, or by 0.04 × 10²¹ V/m² where it is small.", "Where the asymmetry is near 1, Vzz's sign and axis say little."]}, "run_times": {"this_property": ["Our DFT code, r²SCAN single point with electric field gradients, 2 runs (16 atoms): 22 s (324 k-points) and 29 s (768 k-points) on 16 vCPUs."]}}